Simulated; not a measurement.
{"formula": "SrHfO3", "space_group": "Imma", "property": "shifts of the vibrations at Γ with pressure", "method": {"name": "harmonic modes at Γ, from force constants by perturbation theory in r²SCAN, in cells with 2% less and more volume, with the shape and atoms relaxed", "program": "The DFT code, with our own scripts for the modes and their slopes", "known_error": "In our tests on 14 insulators without moments, half of 62 measured slopes, all under 10 cm⁻¹ per GPa, were met within 0.4, and nine in ten within 1.1."}, "notes": ["A Grüneisen parameter is −d ln ν/d ln V, and a slope is that times the frequency over the bulk modulus, both at zero pressure and 0 K.", "In our tests, two codes' Grüneisen parameters differed by up to 0.15 for lines above 170 cm⁻¹, and mostly by up to 0.4 for those from 90 to 150, and none under 90 was compared. For a line near 90 cm⁻¹ that pressure softens fast, they were −5.9 and −4.4.", "Polar modes are taken at their transverse frequencies.", "Wavevectors q are in the reciprocal axes of the conventional cell. After ≡ comes the shortest equivalent one.", "The values leave out spin–orbit coupling.", "The remaining notes are on the crystal's structure and ground state.", "The gap in r²SCAN is typically 20 to 30% too narrow, by our tests."], "caution": "Some of these results are doubtful; see the notes after them.", "structure": {"cell": {"a": 5.791, "b": 8.135, "c": 5.809}, "sites": [["Sr", "4e", 0, 0.25, 0.4912], ["Hf", "4a", 0, 0, 0], ["O", "4e", 0, 0.25, 0.9233], ["O", "8g", 0.25, 0.0417, 0.25]], "relaxed_in": "r²SCAN", "starting_structure": "a calculated one from the Materials Project"}, "values": {"highest_mode_slope_cm-1_per_GPa": 5.8, "highest_mode_gruneisen_parameter": 1.18, "least_gruneisen_parameter_of_modes_from_50_cm-1": 0.03, "modes": [{"frequency_cm-1": 76, "symmetry": "B1g", "allowed_in": "Raman", "gruneisen_parameter": 5.6, "slope_cm-1_per_GPa": 2.5, "kinetic_energy_and_motion": "O 100%"}, {"frequency_cm-1": 76, "symmetry": "B2g", "allowed_in": "Raman", "gruneisen_parameter": 1.7, "slope_cm-1_per_GPa": 0.8, "kinetic_energy_and_motion": "O 61%, Sr 39%"}, {"frequency_cm-1": 97, "symmetry": "B3u", "allowed_in": "infrared", "gruneisen_parameter": 3.8, "slope_cm-1_per_GPa": 2.2, "kinetic_energy_and_motion": "Sr 59%, O 32%"}, {"frequency_cm-1": 131, "symmetry": "B2u", "allowed_in": "infrared", "gruneisen_parameter": 3.4, "slope_cm-1_per_GPa": 2.7, "kinetic_energy_and_motion": "Sr 71%, Hf 18%"}, {"frequency_cm-1": 131, "symmetry": "B3g", "allowed_in": "Raman", "gruneisen_parameter": 3.0, "slope_cm-1_per_GPa": 2.3, "kinetic_energy_and_motion": "Sr 99%"}, {"frequency_cm-1": 137, "symmetry": "B2g", "allowed_in": "Raman", "gruneisen_parameter": 2.8, "slope_cm-1_per_GPa": 2.3, "kinetic_energy_and_motion": "Sr 60%, O 40%"}, {"frequency_cm-1": 147, "symmetry": "Ag", "allowed_in": "Raman", "gruneisen_parameter": 3.0, "slope_cm-1_per_GPa": 2.6, "kinetic_energy_and_motion": "Sr 95%"}, {"frequency_cm-1": 153, "symmetry": "B1u", "allowed_in": "infrared", "gruneisen_parameter": 2.7, "slope_cm-1_per_GPa": 2.4, "kinetic_energy_and_motion": "Sr 70%, Hf 28%"}, {"frequency_cm-1": 186, "symmetry": "B2u", "allowed_in": "infrared", "gruneisen_parameter": 1.33, "slope_cm-1_per_GPa": 1.5, "kinetic_energy_and_motion": "Hf 58%, O 41%"}, {"frequency_cm-1": 192, "symmetry": "B3u", "allowed_in": "infrared", "gruneisen_parameter": 0.03, "slope_cm-1_per_GPa": 0.0, "kinetic_energy_and_motion": "O 67%, Hf 20%"}, {"frequency_cm-1": 199, "symmetry": "B1u", "allowed_in": "infrared", "gruneisen_parameter": 1.63, "slope_cm-1_per_GPa": 1.9, "kinetic_energy_and_motion": "Hf 71%, O 28%"}, {"frequency_cm-1": 213, "symmetry": "Au", "allowed_in": "neither Raman nor infrared", "gruneisen_parameter": 0.25, "slope_cm-1_per_GPa": 0.3, "kinetic_energy_and_motion": "Hf 72%, O 28%"}, {"frequency_cm-1": 217, "symmetry": "B3u", "allowed_in": "infrared", "gruneisen_parameter": 1.16, "slope_cm-1_per_GPa": 1.5, "kinetic_energy_and_motion": "O 87%"}, {"frequency_cm-1": 247, "symmetry": "B1u", "allowed_in": "infrared", "gruneisen_parameter": 1.5, "slope_cm-1_per_GPa": 2.2, "kinetic_energy_and_motion": "O 62%, Hf 38%"}, {"frequency_cm-1": 247, "symmetry": "Au", "allowed_in": "neither Raman nor infrared", "gruneisen_parameter": 1.37, "slope_cm-1_per_GPa": 2.0, "kinetic_energy_and_motion": "O 72%, Hf 28%"}, {"frequency_cm-1": 248, "symmetry": "Ag", "allowed_in": "Raman", "gruneisen_parameter": 2.73, "slope_cm-1_per_GPa": 4.1, "kinetic_energy_and_motion": "O 96%"}, {"frequency_cm-1": 251, "symmetry": "B2u", "allowed_in": "infrared", "gruneisen_parameter": 1.6, "slope_cm-1_per_GPa": 2.4, "kinetic_energy_and_motion": "Hf 66%, O 34%"}, {"frequency_cm-1": 309, "symmetry": "B1u", "allowed_in": "infrared", "gruneisen_parameter": 2.24, "slope_cm-1_per_GPa": 4.2, "kinetic_energy_and_motion": "O 93%"}, {"frequency_cm-1": 391, "symmetry": "B2g", "allowed_in": "Raman", "gruneisen_parameter": 0.42, "slope_cm-1_per_GPa": 1.0, "kinetic_energy_and_motion": "O 99%"}, {"frequency_cm-1": 401, "symmetry": "B3g", "allowed_in": "Raman", "gruneisen_parameter": 0.6, "slope_cm-1_per_GPa": 1.4, "kinetic_energy_and_motion": "O 99%"}, {"frequency_cm-1": 425, "symmetry": "Ag", "allowed_in": "Raman", "gruneisen_parameter": 1.02, "slope_cm-1_per_GPa": 2.6, "kinetic_energy_and_motion": "O 100%"}, {"frequency_cm-1": 526, "symmetry": "B2u", "allowed_in": "infrared", "gruneisen_parameter": 1.89, "slope_cm-1_per_GPa": 5.9, "kinetic_energy_and_motion": "O 99%; stretches Hf–O"}, {"frequency_cm-1": 532, "symmetry": "B3u", "allowed_in": "infrared", "gruneisen_parameter": 1.77, "slope_cm-1_per_GPa": 5.6, "kinetic_energy_and_motion": "O 99%; stretches Hf–O"}, {"frequency_cm-1": 556, "symmetry": "B1u", "allowed_in": "infrared", "gruneisen_parameter": 1.84, "slope_cm-1_per_GPa": 6.1, "kinetic_energy_and_motion": "O 99%; stretches Hf–O"}, {"frequency_cm-1": 592, "symmetry": "B3g", "allowed_in": "Raman", "gruneisen_parameter": 2.04, "slope_cm-1_per_GPa": 7.2, "kinetic_energy_and_motion": "O 100%; stretches Hf–O"}, {"frequency_cm-1": 597, "symmetry": "B1g", "allowed_in": "Raman", "gruneisen_parameter": 1.94, "slope_cm-1_per_GPa": 6.9, "kinetic_energy_and_motion": "O 100%; stretches Hf–O"}, {"frequency_cm-1": 822, "symmetry": "B3g", "allowed_in": "Raman", "gruneisen_parameter": 1.18, "slope_cm-1_per_GPa": 5.8, "kinetic_energy_and_motion": "O 100%; stretches Hf–O"}], "bulk_modulus_GPa": 167, "percent_change_of_axes_for_1_percent_of_volume": {"a": 0.36, "b": 0.38, "c": 0.26}}, "ground_state": {"method": "r²SCAN", "program": "dft", "energy_above_hull_meV_per_atom": 0, "magnetic_order": "none"}, "notes_on_the_results": {"notes": ["Its harmonic spectrum, by frozen waves, has a mode of 64i cm⁻¹ at the zone-boundary point q = (0, 0, 1) ≡ (0, 1, 0), so the crystal may distort at 0 K, and all of this is for the undistorted structure."]}, "run_times": {"this_property": ["r²SCAN relaxation in a fixed cell, 6 runs (10 atoms, 300 k-points): from 7 s (1 step) to 15 s (4 steps) on 16 vCPUs (AMD EPYC), summing to 58 s.", "r²SCAN DFPT Γ-point phonons with their ground state, 3 runs (10 atoms, 4×4×4 k-mesh): 20 to 24 s each on 16 vCPUs (Intel Xeon), summing to 67 s.", "Together these used 33 vCPU-minutes."]}}